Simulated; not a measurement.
{"formula": "Sn3Ge", "space_group": "P-4m2", "property": "relaxed structure and formation energy", "method": {"name": "r²SCAN", "program": "dft", "known_error": "On alloys and other crystals with few anions or none in our tests, it missed measured formation enthalpies by 0.05 eV per atom and volumes by 1.5% on average. Its competing phases and elements may have used one too. Put on one zero, their energies agreed within 0.13 meV per atom in nine of ten, but about one magnetic run in fifty ended in another state."}, "notes": ["A learned potential took the relaxation's first steps, and DFT finished it. No distortion of lower symmetry was looked for, except any that an order of spins or orbitals brings, so the crystal may be unstable against one.", "The values with spin–orbit coupling rest on a further run, with no atom moved. All the others leave it out.", "The hull is built from a list of measured and predicted phases of these elements, in the same method. Most of those were relaxed by a learned potential and then loosely by DFT, which in a few left the potential's cell as it was.", "The states at the Fermi level are averaged over about 0.1 eV.", "A label such as Sn1 counts that element's sites, in the structure's order.", "r²SCAN puts grey tin, the reference for Sn, about 0.1 eV per atom too far below white tin, the metal (against the real difference in Mehl et al., arXiv:2010.07168). So a metal's formation energy can be about 0.1 eV too high for each Sn atom, as our fit to measured intermetallics also finds, with a wide scatter. That changes its energy above the hull only where elemental Sn is a competing phase."], "structure": {"cell": {"a": 4.486, "c": 6.37}, "sites": [["Sn", "1a", 0, 0, 0], ["Sn", "2g", 0, 0.5, 0.266], ["Ge", "1c", 0.5, 0.5, 0.5]], "relaxed_in": "r²SCAN", "before_relaxation": {"source": "an ordered model of a disordered alloy, made by putting other elements into a structure from the Materials Project or the Crystallography Open Database and relaxing it with the learned potential PET-OMat", "space_group": "P-4m2", "cell": {"a": 4.557, "c": 6.437}, "sites": [["Sn", "1a", 0, 0, 0], ["Sn", "2g", 0, 0.5, 0.2663], ["Ge", "1c", 0.5, 0.5, 0.5]]}}, "values": {"formation_energy_eV_per_atom": 0.04, "energy_above_hull_meV_per_atom": 40, "cohesive_energy_eV_per_atom": 3.38, "band_gap_eV": 0.0, "states_at_fermi_level_per_eV_per_atom": 0.04, "unenhanced_sommerfeld_coefficient_mJ_per_K2_per_mol_of_atoms": 0.1, "density_g_per_cm3": 5.55, "volume_Å3_per_atom": 32.05, "magnetic_order": "none", "formation_energy_with_spin_orbit_eV_per_atom": 0.04, "band_gap_with_spin_orbit_eV": 0.0, "states_at_fermi_level_with_spin_orbit_per_eV_per_atom": 0.05, "dimensions_of_bonding": 3, "is_polar": false, "nearest_neighbours_Å": {"Sn–Ge": 2.69, "Sn–Sn": 2.81}, "neighbours": {"Sn1": "4 Sn at 2.81 Å [tetrahedron]", "Sn2": "2 Ge at 2.69 Å and 2 Sn at 2.81 Å", "Ge": "4 Sn at 2.69 Å [tetrahedron]"}, "lowest_mixture_of_other_formulas": [{"formula": "Sn", "share_of_atoms": 0.75}, {"formula": "Ge", "share_of_atoms": 0.25}], "energy_above_that_mixture_meV_per_atom": 40}, "notes_on_the_results": {"notes": ["The formation energy is relative to grey Sn and diamond Ge.", "Another structure of this formula, one from the Materials Project in space group Fm-3m, lies 323 meV per atom above the crystal.", "No moments survive from a start with parallel spins.", "It has no gap, as the valence and conduction bands overlap, by at least 0.30 eV.", "With spin–orbit coupling it has no gap, as the valence and conduction bands overlap by at least 0.46 eV. Without it there is none, as they overlap by at least 0.30 eV. The two overlaps come from different k-points, so a change in them needn't all be the coupling's."]}, "run_times": {"relaxation_and_ground_state": ["The learned potential PET-MAD, first guess at the structure, which DFT may not use (4 atoms): 16 s on 4 vCPUs (AMD EPYC).", "r²SCAN single point, 3 runs (4 atoms): from 6 s (64 k-points, spin-polarised) to 12 s (256 k-points, spin-polarised, light settings) on 4 vCPUs (AMD EPYC), summing to 28 s.", "r²SCAN relaxation (4 atoms, 294 k-points, 4 steps): 12 s on 4 vCPUs (AMD EPYC).", "r²SCAN relaxation (4 atoms, 1,694 k-points, 5 steps): 12 s on 16 vCPUs (AMD EPYC).", "r²SCAN single point with band energies, 2 runs (4 atoms, 360 k-points): 10 s (bands at 186 k-points) and 10 s (bands at 7 k-points) on 4 vCPUs (AMD EPYC).", "r²SCAN single point with band energies (4 atoms, 360 k-points, bands at 499 k-points): 8 s on 16 vCPUs (AMD EPYC).", "r²SCAN single point with density of states (4 atoms, 1,521 k-points): 23 s on 4 vCPUs (AMD EPYC).", "r²SCAN+SOC single point with density of states (4 atoms, 1,521 k-points): 19 s on 16 vCPUs (AMD EPYC).", "r²SCAN+SOC single point with band energies (4 atoms, 1,521 k-points, bands at 12 k-points): 17 s on 16 vCPUs (AMD EPYC).", "Together these used 22 vCPU-minutes."]}}